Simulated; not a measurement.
{"formula": "Ga2AlN3", "space_group": "Imm2", "property": "Seebeck coefficient against doping and temperature", "of": {"carriers": "holes"}, "method": {"name": "Boltzmann equation at a constant relaxation time, on HSE06's bands with spin–orbit coupling, as our own script fitted them to its levels and r²SCAN's", "program": "The DFT code and BoltzTraP2 26.3.1"}, "notes": ["BoltzTraP2 interpolated the bands from 531 k-points that symmetry leaves distinct, and misses further points near the edges by about 1 meV.", "Each mass is that of one parabolic band with as many holes and the same conductivity or Seebeck coefficient.", "The values without an axis are for grains of all orientations side by side.", "While one sign of carrier conducts, the coefficient depends on how the relaxation time changes with energy, and not on its length. The second set of values has scattering in proportion to the density of states, which in doped crystals missed measurements by more, nearly always falling short, and sometimes had the wrong sign.", "Doping only moves the Fermi level in the static crystal's bands, which is crude at 10²¹ per cm³. Phonon drag and polarons are left out, and whether the crystal can be so doped or so heated isn't calculated.", "The remaining notes are on the crystal's structure and ground state.", "The gap in r²SCAN is typically 20 to 30% too narrow, by our tests."], "caution": "Some of these results are doubtful; see the notes after them.", "structure": {"cell": {"a": 3.151, "b": 9.453, "c": 4.451}, "sites": [["Ga", "4d", 0, 0.3341, 0], ["Al", "2a", 0, 0, 0.0011], ["N", "2b", 0, 0.5, 0.7377], ["N", "4d", 0, 0.1627, 0.7565]], "relaxed_in": "r²SCAN", "starting_structure": "a calculated one from the Alexandria database"}, "values": {"net_doping_per_cm3": [1e+18, 1e+19, 1e+20, 1e+21], "seebeck_coefficient_microvolt_per_K": {"300 K": [605, 409, 233, 101], "600 K": [734, 536, 342, 164], "900 K": [792, 593, 396, 207]}, "seebeck_coefficient_with_scattering_by_density_of_states_microvolt_per_K": {"300 K": [492, 297, 129, 65], "600 K": [637, 440, 252, 117], "900 K": [717, 520, 326, 158]}, "seebeck_coefficient_by_axis_microvolt_per_K": {"a": {"300 K": [576, 380, 207, 95], "600 K": [714, 516, 323, 155], "900 K": [777, 579, 382, 197]}, "b": {"300 K": [699, 500, 299, 112], "600 K": [770, 572, 374, 179], "900 K": [814, 616, 418, 222]}, "c": {"300 K": [625, 429, 249, 100], "600 K": [742, 544, 348, 166], "900 K": [796, 598, 400, 210]}}, "conductivity_over_relaxation_time_1e18_per_ohm_m_s": {"300 K": [0.029, 0.29, 2.8, 26], "600 K": [0.026, 0.26, 2.6, 25], "900 K": [0.025, 0.25, 2.5, 25]}, "conductivity_over_relaxation_time_by_axis_1e18_per_ohm_m_s": {"a": {"300 K": [0.053, 0.52, 4.6, 35], "600 K": [0.039, 0.39, 3.8, 34], "900 K": [0.035, 0.35, 3.4, 32]}, "b": {"300 K": [0.011, 0.11, 1.3, 18], "600 K": [0.016, 0.16, 1.7, 19], "900 K": [0.018, 0.18, 1.8, 19]}, "c": {"300 K": [0.024, 0.24, 2.4, 24], "600 K": [0.024, 0.24, 2.4, 24], "900 K": [0.024, 0.24, 2.4, 23]}}, "fermi_level_below_the_valence_band_top_eV": {"300 K": [-0.11, -0.05, 0.02, 0.13], "600 K": [-0.29, -0.17, -0.05, 0.11], "900 K": [-0.5, -0.32, -0.14, 0.07]}, "conductivity_mass_in_electron_masses": {"300 K": [0.96, 0.97, 1.0, 1.1], "600 K": [1.1, 1.1, 1.1, 1.1], "900 K": [1.1, 1.1, 1.1, 1.1]}, "seebeck_mass_in_electron_masses": {"300 K": [2.4, 2.4, 2.7, 3.6], "600 K": [3.2, 3.2, 3.3, 3.5], "900 K": [3.4, 3.4, 3.4, 3.4]}, "highest_power_factor_over_relaxation_time_1e10_W_per_m_K2_s": {"300 K": 26, "600 K": 69, "900 K": 110}, "doping_at_that_power_factor_per_cm3": {"300 K": 9e+20, "600 K": 1e+21, "900 K": 1e+21}, "seebeck_coefficient_at_that_power_factor_microvolt_per_K": {"300 K": 109, "600 K": 164, "900 K": 207}, "gap_of_these_bands_eV": 3.76}, "ground_state": {"method": "r²SCAN", "program": "dft", "energy_above_hull_meV_per_atom": 13, "magnetic_order": "none"}, "notes_on_the_results": {"notes": ["The bands are r²SCAN's, corrected by a fit to HSE06's own levels at 69 k-points. Near the edges the fit misses a point that is left out of it by about 1 meV, on average.", "The bands have a gap of 3.76 eV, against a gap of 2.96 eV in r²SCAN with spin–orbit coupling.", "Within 0.3 eV of their top, the valence bands have maxima at Γ (one valley), at Γ (one valley, 0.04 eV lower) and at Γ (one valley, 0.09 eV lower).", "The highest power factor is sought among the dopings of 10¹⁷ to 10²¹ per cm³ that give the coefficient the carriers' own sign, and leave the Fermi level within 0.5 eV of the gap. At 600 and 900 K it is still rising at one of those limits."], "on_the_method": {"known_error": "In our only tests with gaps over 1 eV in r²SCAN, on three oxides and TiCoSb, whose gaps reach 2.2 eV, it fell short of all 14 measured coefficients, typically by a third."}}, "run_times": {"this_property": ["r²SCAN+SOC single point with band energies, 3 runs (6 atoms, 135 k-points): from 10 s (bands at 98 k-points) to 18 s (bands at 254 k-points) on 16 vCPUs (AMD EPYC), summing to 41 s.", "r²SCAN+SOC single point with band energies, 3 runs (6 atoms, 135 k-points): from 10 s (bands at 9 k-points) to 11 s (bands at 21 k-points) on 4 vCPUs (AMD EPYC), summing to 31 s.", "Gaussian-process model of a hybrid's correction to the bands, 3 runs: 2 to 3 s each on 4 vCPUs (Intel Xeon), summing to 8 s.", "HSE06+SOC single point with band energies, 2 runs (6 atoms, 72 k-points, light settings): 49 s (bands at 28 k-points) and 54 s (bands at 20 k-points) on 16 vCPUs (AMD EPYC).", "BoltzTraP2, band interpolation and Boltzmann transport (6 atoms, 10 bands, 531 irreducible k-points): 33 s on 4 vCPUs (AMD EPYC).", "BoltzTraP2, band interpolation and search for valleys (6 atoms, 10 bands, 531 irreducible k-points): 29 s on 4 vCPUs (AMD EPYC).", "Together these used 45 vCPU-minutes."]}}